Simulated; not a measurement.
{"material": "amorphous Al₇₃La₂₇ oxynitride with 47% N", "nominal_atomic_percent": {"Al": 32.96, "La": 12.19, "N": 25.78, "O": 29.07}, "how_its_cells_were_made": "The learned potential PET-MAD-S 1.6 cooled 6 melts of about 103 atoms (starting temperature 3400 to 3900 K) at 74 to 87 K/ps, with its pressure corrected to DFT's, to 45% of their starting temperature, and then to 300 K in a few ps. VASP, in r²SCAN+rVV10 without spin, then relaxed each glass's atoms and volume at 0 K. Springs kept the hot anions from pairing. So fast a quench leaves more disorder than a real glass has, and the composition may really crystallise or unmix.", "cell": "Number 5 of 6. One cell's values scatter about the glass's.", "atoms_in_the_cell": {"Al": 34, "La": 13, "N": 27, "O": 30}, "structure": {"method": "A learned potential's quench, last relaxed in r²SCAN+rVV10 by our DFT code.", "cubic_cell_side_angstrom": 11.07, "positions_angstrom": {"Al": [[3.68, 8.51, 4.19], [5.21, 7.38, 8.51], [0.61, 4.88, 2.66], [9.05, 8.39, 10.16], [0.15, 10.28, 8.5], [6.42, 5.66, 3.47], [9.92, 7.4, 7.89], [3.21, 7.18, 10.93], [0.42, 4.77, 7.54], [6.04, 2.05, 0.96], [4.36, 1.93, 9.54], [4.96, 10.0, 7.97], [2.98, 9.8, 9.68], [8.28, 0.18, 4.02], [9.15, 5.98, 0.13], [2.88, 3.6, 0.87], [7.37, 3.14, 4.19], [1.78, 5.31, 5.18], [3.67, 1.32, 1.34], [2.49, 0.2, 3.96], [5.56, 10.37, 2.81], [0.93, 5.57, 11.05], [7.65, 2.66, 10.14], [3.4, 5.97, 2.39], [0.79, 8.95, 0.19], [9.72, 4.77, 9.2], [11.0, 10.86, 2.54], [2.94, 8.03, 6.57], [5.49, 0.71, 5.43], [10.85, 10.11, 5.34], [4.7, 6.22, 5.96], [2.82, 9.15, 1.92], [8.81, 0.08, 0.84], [1.07, 8.03, 3.7]], "La": [[8.24, 11.05, 8.12], [6.98, 8.69, 5.64], [4.03, 3.05, 4.09], [3.33, 4.88, 8.51], [5.97, 5.09, 0.36], [6.52, 3.67, 7.16], [8.92, 8.21, 2.39], [9.34, 3.21, 1.79], [5.94, 8.96, 0.03], [0.65, 1.81, 10.41], [10.26, 2.48, 5.5], [2.29, 1.47, 6.98], [9.5, 5.94, 5.2]], "N": [[2.96, 2.02, 10.81], [7.82, 1.6, 0.6], [2.78, 7.55, 2.88], [0.62, 4.56, 9.43], [10.57, 5.73, 1.3], [0.6, 0.31, 4.25], [3.58, 8.76, 8.16], [4.53, 3.01, 1.73], [8.57, 4.25, 10.56], [2.88, 5.45, 0.62], [5.46, 5.84, 7.58], [6.53, 10.79, 4.26], [1.25, 10.26, 9.93], [9.5, 6.63, 9.48], [4.85, 6.82, 10.18], [9.11, 10.48, 2.57], [7.31, 4.24, 2.68], [2.88, 6.16, 6.36], [5.81, 2.85, 10.29], [4.73, 8.05, 5.59], [6.03, 2.43, 5.2], [3.96, 2.77, 7.95], [0.99, 9.38, 2.06], [3.79, 10.05, 3.2], [3.6, 0.88, 5.31], [3.46, 9.02, 0.23], [1.26, 3.79, 6.21]], "O": [[1.42, 7.32, 10.63], [10.53, 8.58, 4.41], [8.26, 3.99, 5.47], [5.35, 5.12, 4.78], [10.63, 3.9, 3.71], [2.45, 4.8, 3.45], [0.61, 6.25, 4.08], [7.87, 2.11, 8.48], [1.11, 3.64, 1.29], [2.11, 8.7, 5.12], [10.15, 8.7, 0.37], [6.29, 8.85, 8.45], [5.98, 10.96, 6.94], [2.56, 1.35, 2.63], [9.13, 10.81, 5.63], [9.86, 9.08, 8.6], [4.29, 0.03, 9.24], [0.1, 6.48, 7.05], [7.56, 6.92, 4.05], [5.16, 6.12, 2.31], [8.66, 7.51, 6.68], [6.5, 9.04, 2.13], [10.53, 0.83, 1.03], [0.68, 10.19, 6.87], [8.18, 10.03, 10.52], [5.25, 0.43, 1.34], [10.45, 0.82, 8.55], [7.86, 7.22, 0.38], [8.6, 1.9, 3.82], [9.78, 4.24, 7.52]]}}, "density": {"method": "The volume that VASP's r²SCAN+rVV10 gave after the learned potential's quench.", "known_error": "It was 4% from the measured density (root mean square) in 45 oxide glasses and dense films.", "g_per_cm3": 4.38}, "thermal_conductivity": {"method": "Calculated by the harmonic theory of Allen and Feldman, in r²SCAN+rVV10 without spin, by our plane-wave PAW DFT code. That relaxed the cell's atoms again at its volume, to 0.003 eV/Å, and found its force constants by perturbation theory, at 500 eV and Γ. They were interpolated to 4×4×4 wavevectors, with the long-ranged forces of the Born charges. A mode's diffusivity sums its couplings to the others by the heat flux, and we gave that sum's delta function a Gaussian's standard deviation of 1.3 meV, which is four spacings of the lower half of the modes. The modes have Bose–Einstein statistics, and the structure is frozen at every temperature. Anharmonicity, the long free paths of sound waves, any electrons' heat and a film's interfaces are left out.", "known_error": "It usually reads low, and it failed its check on films. For about 55 bulk oxide glasses at room temperature, it gave a median 0.8 of the measured value, and 0.65 to 1.1 for eight in ten. About a quarter of those were measured as diffusivities, which we multiplied by our own heat capacities. For 19 oxide and nitride films the median was 0.8 too, but that range was 0.5 to 1.6, and it predicted the changes between one laboratory's films no better than assuming none. In–Zn and In–Ga–Zn oxides read 0.45 to 0.75, and no oxide of Hf or Zr could be checked. Other temperatures are nearly unchecked, and the cold values can be much lower still, as Si₃N₄'s was at 100 K.", "at_300_k_w_per_m_k": 0.84, "along_x_y_and_z_at_300_k_w_per_m_k": [0.815, 0.784, 0.922], "by_temperature_w_per_m_k": {"100 K": 0.35, "150 K": 0.526, "200 K": 0.664, "250 K": 0.766, "300 K": 0.84, "400 K": 0.935, "500 K": 0.989, "600 K": 1.02}}, "dielectric_response": {"method": "Perturbation theory in r²SCAN+rVV10 by our DFT code, on a shifted 2×2×2 mesh, with the ions' part from the harmonic modes at Γ. One soft mode can dominate that part in a cell.", "known_error": "These weren't themselves checked against measurements. In 356 oxide cells both constants were a median 2% above those of a method in VASP, whose static constant erred by about 25% against measured oxides. That one was 1.6 to 1.8 times too high for five of nine films with much La or Zr, and only 0.4 to 0.6 of the four highest measured constants, those of Nb₂O₅, SrTa₂O₆, LaLuO₃ and a bismuth borate.", "electronic_dielectric_constant": 4.29, "static_dielectric_constant": 16.0, "mean_born_charges_e": {"Al": 2.61, "La": 3.94, "N": -2.63, "O": -2.29}}, "run_times": ["r²SCAN+rVV10 relaxation, perturbation theory with a field and Allen–Feldman sums in our DFT code (104 atoms): 484 s on 16 vCPUs (AMD EPYC)."]}